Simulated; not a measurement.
{"material": "amorphous Al₀.₇La₀.₃O₁.₅ on Si", "family": "amorphous insulators on silicon, germanium and other cubic channels", "design": {"channel": "Si", "host": "Al", "guest": "La", "share": 0.3, "nitrogen": 0}, "what": "one periodic stack of amorphous Al₀.₇La₀.₃O₁.₅ and Si(001), with two interfaces", "formula": "Al35La15O91Si88", "method": "A stack is periodic, with two abrupt interfaces on Si(001), and has no native oxide, interlayer, hydrogen or fixed charge. The insulator has just enough extra anions to take the electrons of the faces' cut bonds. The insulator was melted and quenched between the faces by the learned potential PET-MAD, with every mass set to 25 u, under restraints that keep the channel whole, its back bonds free of anions, the anions apart and the film unpolarised. Then r²SCAN relaxed it for up to about eight steps at one k-point, with the channel's inner planes held, and lined up the two sides by the potentials at their atoms. The insulator's edges are medians over 6 cells of the glass alone, which PET-MAD quenched and r²SCAN relaxed. They are from PBE0 with 1/ε∞ of exact exchange, in one snapshot of PET-MAD's zero-point and 300 K vibrations. The channel's edges are HSE06's at r²SCAN's lattice, with the valence edge raised as spin–orbit coupling raises r²SCAN's. The code is our DFT code, but for the channel's lattice and spin–orbit shift and the glass's ε∞, which are VASP's.", "check_against_measurements": {"summary": "This method failed its check, against internal photoemission from one group on 12 channels and photoemission from seven groups on silicon. Between channels, a change in the insulator's conduction edge over the channel's valence edge was 0.68 eV off (root mean square), where 0.5 was allowed and predicting no change gives 0.70. A change of insulator was 0.69 eV off for electrons, against 0.64, and 0.87 for holes, against 0.92. Without silica, both were about twice as far off as predicting no change. Against internal photoemission, the conduction edges of insulators other than silica lay 0.5 eV too low on silicon, on average, and 0.5 eV too high on germanium. Barriers for holes were 0.7 eV too high on average, and Al₂O₃'s and HfO₂'s on silicon 0.9 to 2.3 eV too high. Nine of the alloy channels weren't compared, SiGe among them. The channel's gap, which the barrier for electrons subtracts, is unchecked, as are the density, the permittivity and the bonds.", "properties": {}}, "caveats": ["The potential feels no long-range field, and it sets where the ions near the interface end up, and so the interface's dipole. Melting eight pairs again in r²SCAN moved their mean barriers by up to 0.7 eV, and the standard errors leave that out.", "A stack has a gap if r²SCAN gives it over 0.3 eV at its one k-point. The others are averaged in, and the mean is unsound if they are the majority.", "By our own rule, a cell is partly crystallised if its cations' strongest Bragg peak is over half a perfect crystal's. Glassy ones have 0.15 to 0.4 of it, and some lie between.", "The hybrid's gaps of these glasses can miss those of real films by about 2 eV either way. Silica's is 9.9 eV against a measured 8.9 (Afanas'ev and Stesmans, 2000)."], "why_null": "On silicon, melts by this potential put the conduction edges of Al₂O₃, AlN and ZrO₂ 0.9 to 1.7 eV below those from internal photoemission, so such melts' barriers are left null where the cations are mostly Al or mostly Zr.", "against_photoemission": "This very pair wasn't compared. In the check's AlLaO₃ on Si, the insulator's conduction edge over the channel's valence edge is within 0.1 eV of one group's measured value, and the barrier for holes is 0.36 eV above what follows from that group's gap of the insulator. This design may miss by another amount.", "this_stack": {"electron_barrier_ev": null, "hole_barrier_ev": null, "r2scan_gap_at_one_k_point_ev": 1.273}, "mean_of_all_stacks": {"electron_barrier_ev": null, "hole_barrier_ev": null, "percent_with_a_gap": 100.0}, "partly_crystallised": false, "strongest_bragg_peak_of_the_cations": 0.243, "mean_atom_of_the_channel_faces": {"bonds_to_insulator_anions": 2.0, "bonds_to_insulator_cations": 0.0, "bonds_along_the_face": 0.0, "share_with_under_four_bonds": 0.0}, "largest_force_left_ev_angstrom": 0.108, "quench_ps": 14.1, "structure_from_learned_potential": {"lattice_angstrom": [[10.88, 0.0, 0.0], [0.0, 10.88, 0.0], [0.0, 0.0, 31.714]], "sites_fractional": [["Si", 0.9899, 0.9795, 0.4318], ["Si", 0.2708, 0.2982, 0.4337], ["Si", 0.9745, 0.4853, 0.4242], ["Si", 0.2666, 0.7743, 0.4265], ["Si", 0.4667, 0.9904, 0.4259], ["Si", 0.7911, 0.2629, 0.4242], ["Si", 0.4853, 0.5028, 0.4393], ["Si", 0.7629, 0.7878, 0.4339], ["Si", 0.1295, 0.3864, 0.3853], ["Si", 0.3658, 0.1417, 0.3877], ["Si", 0.1207, 0.8735, 0.3848], ["Si", 0.3836, 0.6297, 0.3883], ["Si", 0.6262, 0.3806, 0.3938], ["Si", 0.8933, 0.1222, 0.383], ["Si", 0.6237, 0.8862, 0.3877], ["Si", 0.862, 0.6353, 0.3886], ["Si", 0.0108, 0.2542, 0.3418], ["Si", 0.2476, 0.0053, 0.344], ["Si", 0.9965, 0.7472, 0.3434], ["Si", 0.2565, 0.5089, 0.3433], ["Si", 0.5043, 0.2564, 0.3459], ["Si", 0.7527, 0.0043, 0.3432], ["Si", 0.5054, 0.7534, 0.3441], ["Si", 0.7444, 0.5013, 0.3455], ["Si", 0.125, 0.125, 0.3002], ["Si", 0.375, 0.375, 0.3002], ["Si", 0.125, 0.625, 0.3002], ["Si", 0.375, 0.875, 0.3002], ["Si", 0.625, 0.125, 0.3002], ["Si", 0.875, 0.375, 0.3002], ["Si", 0.625, 0.625, 0.3002], ["Si", 0.875, 0.875, 0.3002], ["Si", 0.0, 0.0, 0.2573], ["Si", 0.25, 0.25, 0.2573], ["Si", 0.0, 0.5, 0.2573], ["Si", 0.25, 0.75, 0.2573], ["Si", 0.5, 0.0, 0.2573], ["Si", 0.75, 0.25, 0.2573], ["Si", 0.5, 0.5, 0.2573], ["Si", 0.75, 0.75, 0.2573], ["Si", 0.125, 0.375, 0.2144], ["Si", 0.375, 0.125, 0.2144], ["Si", 0.125, 0.875, 0.2144], ["Si", 0.375, 0.625, 0.2144], ["Si", 0.625, 0.375, 0.2144], ["Si", 0.875, 0.125, 0.2144], ["Si", 0.625, 0.875, 0.2144], ["Si", 0.875, 0.625, 0.2144], ["Si", 0.0, 0.25, 0.1715], ["Si", 0.25, 0.0, 0.1715], ["Si", 0.0, 0.75, 0.1715], ["Si", 0.25, 0.5, 0.1715], ["Si", 0.5, 0.25, 0.1715], ["Si", 0.75, 0.0, 0.1715], ["Si", 0.5, 0.75, 0.1715], ["Si", 0.75, 0.5, 0.1715], ["Si", 0.125, 0.125, 0.1286], ["Si", 0.375, 0.375, 0.1286], ["Si", 0.125, 0.625, 0.1286], ["Si", 0.375, 0.875, 0.1286], ["Si", 0.625, 0.125, 0.1286], ["Si", 0.875, 0.375, 0.1286], ["Si", 0.625, 0.625, 0.1286], ["Si", 0.875, 0.875, 0.1286], ["Si", 0.0094, 0.9941, 0.0858], ["Si", 0.2518, 0.2485, 0.0853], ["Si", 0.0037, 0.498, 0.0842], ["Si", 0.2493, 0.7512, 0.0844], ["Si", 0.4997, 0.0013, 0.0856], ["Si", 0.7521, 0.2499, 0.0836], ["Si", 0.5108, 0.4914, 0.0854], ["Si", 0.7592, 0.7416, 0.0888], ["Si", 0.1303, 0.3739, 0.041], ["Si", 0.3791, 0.1286, 0.0408], ["Si", 0.1289, 0.8746, 0.037], ["Si", 0.3848, 0.6231, 0.047], ["Si", 0.636, 0.3735, 0.0358], ["Si", 0.8889, 0.1243, 0.0453], ["Si", 0.6377, 0.8721, 0.0505], ["Si", 0.8821, 0.6269, 0.0418], ["Si", 0.0184, 0.231, 0.9981], ["Si", 0.2339, 0.0331, 0.9963], ["Si", 0.9751, 0.767, 0.9939], ["Si", 0.2859, 0.4818, 0.0036], ["Si", 0.4825, 0.2684, 0.995], ["Si", 0.78, 0.9753, 0.0093], ["Si", 0.5319, 0.7343, 0.0093], ["Si", 0.7424, 0.533, 0.9955], ["O", 0.2868, 0.9909, 0.9509], ["O", 0.9595, 0.2883, 0.9547], ["La", 0.754, 0.0519, 0.6932], ["O", 0.1284, 0.8861, 0.8948], ["Al", 0.5776, 0.7026, 0.5156], ["O", 0.4566, 0.0947, 0.5532], ["O", 0.1923, 0.3406, 0.8763], ["Al", 0.0885, 0.0498, 0.5921], ["O", 0.6881, 0.7488, 0.9068], ["O", 0.939, 0.6936, 0.7051], ["O", 0.5824, 0.502, 0.903], ["O", 0.7757, 0.7379, 0.7773], ["Al", 0.7286, 0.1878, 0.5127], ["O", 0.4164, 0.6465, 0.7374], ["O", 0.1933, 0.2411, 0.6574], ["Al", 0.5007, 0.2571, 0.5503], ["Al", 0.0405, 0.2016, 0.6671], ["O", 0.2453, 0.435, 0.6069], ["La", 0.0828, 0.4683, 0.9186], ["O", 0.2885, 0.4929, 0.8039], ["La", 0.5478, 0.3354, 0.8744], ["Al", 0.8337, 0.7929, 0.7308], ["Al", 0.4192, 0.8318, 0.8407], ["O", 0.9266, 0.9321, 0.7284], ["O", 0.5825, 0.3034, 0.5966], ["La", 0.3508, 0.7979, 0.5855], ["Al", 0.6677, 0.9598, 0.8527], ["O", 0.4894, 0.8432, 0.5273], ["Al", 0.8389, 0.445, 0.8299], ["Al", 0.1185, 0.6333, 0.4983], ["O", 0.5839, 0.8375, 0.8279], ["Al", 0.5319, 0.28, 0.7224], ["La", 0.0617, 0.8255, 0.6638], ["O", 0.2145, 0.7306, 0.4718], ["O", 0.9785, 0.14, 0.8824], ["O", 0.5989, 0.2752, 0.5097], ["O", 0.5242, 0.583, 0.4804], ["O", 0.1732, 0.6322, 0.8802], ["O", 0.8782, 0.8824, 0.4488], ["La", 0.7032, 0.6947, 0.6331], ["Al", 0.9287, 0.0605, 0.8385], ["La", 0.2506, 0.7668, 0.9392], ["O", 0.4381, 0.7735, 0.659], ["Al", 0.6166, 0.4081, 0.6383], ["La", 0.0667, 0.569, 0.7402], ["Al", 0.5628, 0.1653, 0.6319], ["O", 0.8813, 0.1639, 0.7968], ["O", 0.6343, 0.0996, 0.8269], ["O", 0.3586, 0.33, 0.5531], ["O", 0.0558, 0.9786, 0.8196], ["Al", 0.2454, 0.3361, 0.8242], ["O", 0.1539, 0.1903, 0.5718], ["Al", 0.2177, 0.6274, 0.8279], ["Al", 0.7212, 0.2055, 0.7975], ["O", 0.5163, 0.2127, 0.9479], ["Al", 0.6709, 0.6891, 0.8152], ["O", 0.9291, 0.2615, 0.6303], ["O", 0.9073, 0.7514, 0.6088], ["O", 0.7296, 0.8399, 0.6903], ["O", 0.5313, 0.5376, 0.6547], ["O", 0.286, 0.9888, 0.6735], ["O", 0.2331, 0.5545, 0.9633], ["O", 0.3219, 0.7422, 0.8079], ["O", 0.5917, 0.9795, 0.9024], ["Al", 0.3187, 0.1473, 0.6737], ["La", 0.036, 0.3481, 0.5213], ["O", 0.379, 0.375, 0.9852], ["O", 0.7037, 0.7584, 0.4802], ["O", 0.9106, 0.3904, 0.8759], ["O", 0.3967, 0.1935, 0.6279], ["O", 0.4093, 0.6167, 0.5626], ["Al", 0.5533, 0.8234, 0.9196], ["O", 0.9953, 0.203, 0.7205], ["Al", 0.1676, 0.5275, 0.6419], ["O", 0.972, 0.491, 0.5807], ["O", 0.0746, 0.6602, 0.8048], ["O", 0.3546, 0.893, 0.4394], ["Al", 0.3285, 0.7757, 0.7527], ["O", 0.6052, 0.281, 0.6736], ["Al", 0.916, 0.4272, 0.6284], ["O", 0.7013, 0.051, 0.9762], ["O", 0.73, 0.2108, 0.9046], ["O", 0.4795, 0.8076, 0.9685], ["La", 0.108, 0.0024, 0.7537], ["Al", 0.4149, 0.6189, 0.6818], ["Al", 0.9912, 0.2708, 0.7725], ["O", 0.02, 0.71, 0.9494], ["O", 0.8901, 0.3693, 0.4426], ["O", 0.42, 0.7797, 0.8915], ["O", 0.7221, 0.1117, 0.6226], ["O", 0.3493, 0.9773, 0.8368], ["O", 0.1873, 0.5156, 0.5276], ["Al", 0.7121, 0.5912, 0.905], ["Al", 0.6363, 0.1105, 0.9331], ["O", 0.0644, 0.0196, 0.4737], ["La", 0.1996, 0.0753, 0.8854], ["O", 0.3758, 0.3991, 0.4484], ["O", 0.7017, 0.0299, 0.5297], ["O", 0.9366, 0.0332, 0.5744], ["O", 0.1918, 0.9424, 0.571], ["Al", 0.271, 0.2731, 0.6022], ["O", 0.6453, 0.1834, 0.7487], ["O", 0.0279, 0.5304, 0.4695], ["O", 0.0309, 0.4709, 0.6649], ["O", 0.6271, 0.63, 0.9917], ["O", 0.396, 0.1878, 0.7201], ["O", 0.1257, 0.1336, 0.9818], ["O", 0.8448, 0.2503, 0.5464], ["O", 0.1418, 0.2506, 0.7909], ["O", 0.4944, 0.0459, 0.4721], ["O", 0.3845, 0.2549, 0.828], ["O", 0.7111, 0.3482, 0.8211], ["Al", 0.4436, 0.5305, 0.777], ["O", 0.8001, 0.5275, 0.9479], ["O", 0.1794, 0.7983, 0.732], ["O", 0.7825, 0.5944, 0.8496], ["O", 0.6759, 0.717, 0.5617], ["O", 0.7641, 0.4764, 0.6358], ["O", 0.2023, 0.2493, 0.4766], ["O", 0.8733, 0.8772, 0.9857], ["O", 0.5488, 0.5889, 0.8118], ["Al", 0.8845, 0.2537, 0.9053], ["La", 0.8457, 0.8609, 0.5358], ["Al", 0.8477, 0.1602, 0.5924], ["O", 0.2589, 0.5742, 0.683], ["O", 0.4939, 0.4079, 0.7486], ["Al", 0.5462, 0.9962, 0.5216], ["Al", 0.4316, 0.9213, 0.6851], ["La", 0.9829, 0.7792, 0.8634], ["O", 0.1443, 0.6705, 0.6133], ["La", 0.4458, 0.0909, 0.7873], ["O", 0.0445, 0.0448, 0.6481], ["O", 0.781, 0.1677, 0.4625], ["O", 0.8257, 0.9435, 0.8512], ["O", 0.0172, 0.7134, 0.5314], ["Al", 0.0084, 0.6499, 0.5818], ["O", 0.9352, 0.4201, 0.7832], ["Al", 0.3169, 0.4877, 0.5582], ["O", 0.4176, 0.9055, 0.741], ["O", 0.5427, 0.0283, 0.6671], ["La", 0.2542, 0.0555, 0.5059]]}, "structure_after_r2scan": {"lattice_angstrom": [[10.88, 0.0, 0.0], [0.0, 10.88, 0.0], [0.0, 0.0, 31.714]], "sites_fractional": [["Si", 0.9807, 0.9768, 0.4299], ["Si", 0.2594, 0.2975, 0.4329], ["Si", 0.9642, 0.4846, 0.4223], ["Si", 0.2585, 0.7688, 0.426], ["Si", 0.4536, 0.9908, 0.4301], ["Si", 0.7822, 0.2612, 0.4215], ["Si", 0.4762, 0.498, 0.4382], ["Si", 0.7556, 0.7859, 0.4311], ["Si", 0.123, 0.3881, 0.3845], ["Si", 0.3598, 0.1407, 0.3889], ["Si", 0.1155, 0.8713, 0.3846], ["Si", 0.3789, 0.6281, 0.388], ["Si", 0.6185, 0.379, 0.3932], ["Si", 0.8876, 0.1211, 0.3818], ["Si", 0.6143, 0.8907, 0.3892], ["Si", 0.8549, 0.6345, 0.3866], ["Si", 0.0081, 0.2521, 0.3415], ["Si", 0.2456, 0.0029, 0.3441], ["Si", 0.9936, 0.7451, 0.3426], ["Si", 0.2542, 0.507, 0.3428], ["Si", 0.4999, 0.253, 0.3457], ["Si", 0.7486, 0.0014, 0.343], ["Si", 0.5029, 0.7529, 0.3444], ["Si", 0.7402, 0.4975, 0.3445], ["Si", 0.125, 0.125, 0.3002], ["Si", 0.375, 0.375, 0.3002], ["Si", 0.125, 0.625, 0.3002], ["Si", 0.375, 0.875, 0.3002], ["Si", 0.625, 0.125, 0.3002], ["Si", 0.875, 0.375, 0.3002], ["Si", 0.625, 0.625, 0.3002], ["Si", 0.875, 0.875, 0.3002], ["Si", 0.0, 0.0, 0.2573], ["Si", 0.25, 0.25, 0.2573], ["Si", 0.0, 0.5, 0.2573], ["Si", 0.25, 0.75, 0.2573], ["Si", 0.5, 0.0, 0.2573], ["Si", 0.75, 0.25, 0.2573], ["Si", 0.5, 0.5, 0.2573], ["Si", 0.75, 0.75, 0.2573], ["Si", 0.125, 0.375, 0.2144], ["Si", 0.375, 0.125, 0.2144], ["Si", 0.125, 0.875, 0.2144], ["Si", 0.375, 0.625, 0.2144], ["Si", 0.625, 0.375, 0.2144], ["Si", 0.875, 0.125, 0.2144], ["Si", 0.625, 0.875, 0.2144], ["Si", 0.875, 0.625, 0.2144], ["Si", 0.0, 0.25, 0.1715], ["Si", 0.25, 0.0, 0.1715], ["Si", 0.0, 0.75, 0.1715], ["Si", 0.25, 0.5, 0.1715], ["Si", 0.5, 0.25, 0.1715], ["Si", 0.75, 0.0, 0.1715], ["Si", 0.5, 0.75, 0.1715], ["Si", 0.75, 0.5, 0.1715], ["Si", 0.125, 0.125, 0.1286], ["Si", 0.375, 0.375, 0.1286], ["Si", 0.125, 0.625, 0.1286], ["Si", 0.375, 0.875, 0.1286], ["Si", 0.625, 0.125, 0.1286], ["Si", 0.875, 0.375, 0.1286], ["Si", 0.625, 0.625, 0.1286], ["Si", 0.875, 0.875, 0.1286], ["Si", 0.0084, 0.994, 0.0858], ["Si", 0.2505, 0.2477, 0.0848], ["Si", 0.0031, 0.4968, 0.0844], ["Si", 0.2497, 0.7496, 0.0845], ["Si", 0.4991, 0.0004, 0.0856], ["Si", 0.7516, 0.2491, 0.0837], ["Si", 0.51, 0.4907, 0.0851], ["Si", 0.7566, 0.7425, 0.0885], ["Si", 0.125, 0.3705, 0.04], ["Si", 0.3751, 0.1233, 0.0404], ["Si", 0.1262, 0.8711, 0.0376], ["Si", 0.3796, 0.618, 0.0463], ["Si", 0.6334, 0.3699, 0.0353], ["Si", 0.8836, 0.1199, 0.0451], ["Si", 0.6316, 0.8691, 0.0494], ["Si", 0.8774, 0.6224, 0.0424], ["Si", 0.0126, 0.2245, 0.9976], ["Si", 0.2285, 0.0271, 0.9961], ["Si", 0.9723, 0.7608, 0.996], ["Si", 0.2814, 0.4756, 0.0023], ["Si", 0.4785, 0.2626, 0.9955], ["Si", 0.777, 0.9691, 0.0085], ["Si", 0.5256, 0.729, 0.0086], ["Si", 0.7378, 0.5303, 0.9952], ["O", 0.2765, 0.9828, 0.9501], ["O", 0.9504, 0.2768, 0.9536], ["La", 0.7173, 0.0359, 0.6889], ["O", 0.1122, 0.8777, 0.8936], ["Al", 0.5753, 0.6975, 0.5124], ["O", 0.4788, 0.088, 0.5642], ["O", 0.1722, 0.3327, 0.8765], ["Al", 0.0693, 0.0369, 0.5909], ["O", 0.6732, 0.7383, 0.9045], ["O", 0.916, 0.6798, 0.7026], ["O", 0.5745, 0.4887, 0.9034], ["O", 0.7554, 0.7271, 0.7753], ["Al", 0.713, 0.1759, 0.5092], ["O", 0.3939, 0.6311, 0.7364], ["O", 0.1679, 0.23, 0.6558], ["Al", 0.4905, 0.2534, 0.549], ["Al", 0.0163, 0.1889, 0.6658], ["O", 0.22, 0.4174, 0.6039], ["La", 0.066, 0.4632, 0.9195], ["O", 0.2742, 0.4783, 0.8039], ["La", 0.5349, 0.3243, 0.8742], ["Al", 0.8102, 0.7795, 0.7279], ["Al", 0.4025, 0.8189, 0.8391], ["O", 0.902, 0.9187, 0.724], ["O", 0.5627, 0.2997, 0.5954], ["La", 0.3294, 0.7754, 0.583], ["Al", 0.6513, 0.9497, 0.8516], ["O", 0.482, 0.8315, 0.5285], ["Al", 0.8227, 0.4332, 0.8289], ["Al", 0.1071, 0.6238, 0.4972], ["O", 0.5668, 0.8279, 0.8265], ["Al", 0.5129, 0.266, 0.7205], ["La", 0.0393, 0.8139, 0.6621], ["O", 0.2056, 0.719, 0.4707], ["O", 0.9658, 0.1278, 0.8805], ["O", 0.5839, 0.2649, 0.507], ["O", 0.5172, 0.5763, 0.4796], ["O", 0.1539, 0.6241, 0.8788], ["O", 0.8715, 0.8776, 0.4467], ["La", 0.6875, 0.6763, 0.6306], ["Al", 0.9121, 0.0492, 0.8369], ["La", 0.2381, 0.7575, 0.9378], ["O", 0.3969, 0.7584, 0.6582], ["Al", 0.5948, 0.392, 0.6393], ["La", 0.0449, 0.555, 0.738], ["Al", 0.5327, 0.1408, 0.6223], ["O", 0.8634, 0.1529, 0.7958], ["O", 0.6165, 0.0886, 0.8255], ["O", 0.3397, 0.308, 0.5508], ["O", 0.036, 0.964, 0.8168], ["Al", 0.2274, 0.3238, 0.8247], ["O", 0.1325, 0.1766, 0.5695], ["Al", 0.2011, 0.6124, 0.8267], ["Al", 0.7031, 0.1939, 0.7957], ["O", 0.511, 0.2033, 0.9488], ["Al", 0.654, 0.6786, 0.8142], ["O", 0.9047, 0.246, 0.6285], ["O", 0.891, 0.7395, 0.6073], ["O", 0.7038, 0.821, 0.6873], ["O", 0.5109, 0.5246, 0.655], ["O", 0.2556, 0.983, 0.6764], ["O", 0.2293, 0.5437, 0.9609], ["O", 0.3025, 0.7298, 0.807], ["O", 0.5784, 0.97, 0.9018], ["Al", 0.2945, 0.1399, 0.6739], ["La", 0.0085, 0.3422, 0.5177], ["O", 0.3769, 0.3699, 0.9849], ["O", 0.6977, 0.7519, 0.4773], ["O", 0.8949, 0.3806, 0.8751], ["O", 0.3704, 0.1839, 0.6277], ["O", 0.3847, 0.5945, 0.5635], ["Al", 0.5395, 0.8135, 0.9182], ["O", 0.9796, 0.1925, 0.7198], ["Al", 0.1469, 0.5075, 0.6409], ["O", 0.9475, 0.4788, 0.5789], ["O", 0.0589, 0.6444, 0.8029], ["O", 0.3451, 0.8871, 0.4401], ["Al", 0.3075, 0.7614, 0.7516], ["O", 0.5822, 0.2586, 0.6712], ["Al", 0.893, 0.4117, 0.6266], ["O", 0.7041, 0.0425, 0.9734], ["O", 0.7191, 0.1991, 0.9024], ["O", 0.4693, 0.7991, 0.9677], ["La", 0.0839, 0.9882, 0.7504], ["Al", 0.3901, 0.6023, 0.681], ["Al", 0.9747, 0.2588, 0.7719], ["O", 0.0179, 0.6994, 0.9522], ["O", 0.8816, 0.3662, 0.4404], ["O", 0.4063, 0.7691, 0.8902], ["O", 0.6989, 0.0931, 0.6184], ["O", 0.3317, 0.9643, 0.8358], ["O", 0.1683, 0.4994, 0.525], ["Al", 0.7017, 0.5816, 0.9041], ["Al", 0.628, 0.0998, 0.9322], ["O", 0.0496, 0.0157, 0.4735], ["La", 0.185, 0.0667, 0.8853], ["O", 0.3659, 0.396, 0.4488], ["O", 0.6934, 0.0164, 0.5244], ["O", 0.9189, 0.0196, 0.5722], ["O", 0.1763, 0.9316, 0.5706], ["Al", 0.2469, 0.2573, 0.6009], ["O", 0.625, 0.1688, 0.7474], ["O", 0.0082, 0.5301, 0.4687], ["O", 0.008, 0.4544, 0.6629], ["O", 0.6235, 0.6278, 0.9906], ["O", 0.3747, 0.177, 0.7198], ["O", 0.1218, 0.1293, 0.9814], ["O", 0.8263, 0.2368, 0.5443], ["O", 0.1242, 0.239, 0.7913], ["O", 0.465, 0.0413, 0.4788], ["O", 0.3646, 0.2392, 0.83], ["O", 0.6944, 0.337, 0.8194], ["Al", 0.4278, 0.5163, 0.776], ["O", 0.7941, 0.5235, 0.9472], ["O", 0.1587, 0.7812, 0.7298], ["O", 0.7678, 0.5837, 0.8481], ["O", 0.6706, 0.7048, 0.5585], ["O", 0.7427, 0.4609, 0.6362], ["O", 0.1843, 0.2468, 0.4745], ["O", 0.8715, 0.8704, 0.9862], ["O", 0.5309, 0.5796, 0.8106], ["Al", 0.874, 0.2426, 0.9041], ["La", 0.8374, 0.8485, 0.5334], ["Al", 0.8268, 0.1447, 0.5899], ["O", 0.2379, 0.5465, 0.6829], ["O", 0.4806, 0.3939, 0.7481], ["Al", 0.5363, 0.9851, 0.5253], ["Al", 0.3999, 0.9079, 0.6836], ["La", 0.9711, 0.7703, 0.8601], ["O", 0.1246, 0.6528, 0.6137], ["La", 0.4258, 0.0797, 0.7867], ["O", 0.0212, 0.0327, 0.6462], ["O", 0.771, 0.1655, 0.4596], ["O", 0.8091, 0.9324, 0.8495], ["O", 0.0107, 0.7043, 0.5317], ["Al", 0.9913, 0.6358, 0.581], ["O", 0.9181, 0.408, 0.7821], ["Al", 0.2951, 0.4658, 0.556], ["O", 0.3957, 0.892, 0.7398], ["O", 0.512, 0.007, 0.6613], ["La", 0.2307, 0.0551, 0.5052]]}, "definitions": "The barrier for holes is the channel's valence edge less the insulator's, and that for electrons is the insulator's conduction edge less the channel's. By our own rule, the glass's valence edge passes over one filled level for every 20 anions, which in oxides usually puts it 0.2 to 0.7 eV under the highest, and with nitrogen can put it further. Its conduction edge passes over up to as many empty levels that are spread over fewer than ten atoms.", "run_times": ["r²SCAN and HSE06 on the channel's crystal in our DFT code (8 atoms): 26 s on 16 vCPUs (Intel Xeon).", "melt, quench and vibrations of the glass with PET-MAD, 6 runs (110 atoms): 1,191 to 2,491 s each on 4 vCPUs (AMD EPYC, Intel Xeon).", "r²SCAN relaxation of the glass in our DFT code, 6 runs (110 atoms): 117 to 290 s each on 16 vCPUs (AMD EPYC).", "levels of the glass in our DFT code, once with HSE06 and twice with dielectric-dependent PBE0, 6 runs (110 atoms): 220 to 383 s each on 16 vCPUs (AMD EPYC, Intel Xeon).", "melt and quench of the insulator on the channel with PET-MAD, 10 runs (229 atoms): 873 to 1,514 s each on 16 vCPUs (AMD EPYC, Intel Xeon).", "r²SCAN relaxation of the stack in our DFT code, 10 runs (229 atoms): 102 to 176 s each on 16 vCPUs (AMD EPYC, Intel Xeon)."]}